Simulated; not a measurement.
{"formula": "TiTaMn2", "space_group": "P4/mmm", "property": "relaxed structure and formation energy", "method": {"name": "r²SCAN", "program": "dft", "known_error": "On magnetic metals in our tests, it missed measured formation enthalpies by 0.08 eV per atom and volumes by 2% on average. Its competing phases and elements may have used any of our builds. Put on one zero, their energies agreed within 0.13 meV per atom in nine of ten, but about one magnetic run in fifty ended in another state."}, "notes": ["A learned potential took the relaxation's first steps, and DFT finished it. No distortion of lower symmetry was looked for, except any that an order of spins or orbitals brings, so the crystal may be unstable against one.", "The values with spin–orbit coupling rest on a further run, with no atom moved and the spins started along c. All the others leave it out.", "The hull is built from a list of measured and predicted phases of these elements, in the same method. Most of those were relaxed by a learned potential and then loosely by DFT, which in a few left the potential's cell as it was.", "In our tests the cohesive energies of 22 transition metals missed by 0.4 eV per atom on average, and a compound carries its elements' errors in proportion.", "The states at the Fermi level are averaged over about 0.1 eV.", "The formation energy is relative to ω-Ti (lower in r²SCAN than its usual form), bcc Ta and antiferromagnetic δ-Mn (lower in r²SCAN than its usual form).", "r²SCAN can give a metal moments that are too large, or that the real one lacks, and can choose the wrong order."], "caution": "Some of these results are doubtful; see the notes after them.", "values": {"formation_energy_eV_per_atom": -0.122, "energy_above_hull_meV_per_atom": 9, "cohesive_energy_eV_per_atom": 4.9, "band_gap_eV": 0.0, "states_at_fermi_level_per_eV_per_atom": 0.54, "unenhanced_sommerfeld_coefficient_mJ_per_K2_per_mol_of_atoms": 1.27, "density_g_per_cm3": 10.29, "volume_Å3_per_atom": 13.66, "magnetic_order": "ferrimagnetic", "kind_of_order_is_decided_in_this_method": true, "net_moment_μB_per_formula_unit": 0.62, "formation_energy_with_spin_orbit_eV_per_atom": -0.13, "band_gap_with_spin_orbit_eV": 0.0, "states_at_fermi_level_with_spin_orbit_per_eV_per_atom": 0.53, "dimensions_of_bonding": 3, "is_polar": false, "nearest_neighbours_Å": {"Ta–Mn": 2.61, "Ti–Mn": 2.61}, "neighbours": {"Ti": "8 Mn at 2.61 Å, 4 Ta at 3.01 Å and 2 Ti at 3.01 Å", "Ta": "8 Mn at 2.61 Å, 4 Ti at 3.01 Å and 2 Ta at 3.01 Å", "Mn": "4 Ti at 2.61 Å, 4 Ta at 2.61 Å and 6 Mn at 3.01 Å"}, "lowest_mixture_of_other_formulas": [{"formula": "TiTa5Mn6", "space_group": "Cmmm", "share_of_atoms": 0.6, "formation_energy_eV_per_atom": -0.135, "structure_is_from": "Alexandria"}, {"formula": "TiMn", "space_group": "Pm-3m", "share_of_atoms": 0.4, "formation_energy_eV_per_atom": -0.124, "structure_is_by_analogy": true}], "energy_above_that_mixture_meV_per_atom": 9}, "structure": {"cell": {"a": 4.258, "c": 3.013}, "sites": [["Ti", "1a", 0, 0, 0], ["Ta", "1c", 0.5, 0.5, 0], ["Mn", "2e", 0, 0.5, 0.5]], "relaxed_in": "r²SCAN", "before_relaxation": {"source": "a calculated one from the Open Quantum Materials Database", "space_group": "P4/mmm", "cell": {"a": 4.255, "c": 3.013}, "sites": [["Ti", "1a", 0, 0, 0], ["Ta", "1c", 0.5, 0.5, 0], ["Mn", "2e", 0, 0.5, 0.5]]}}, "notes_on_the_results": {"notes": ["Another structure of this formula, one from the Materials Project in space group Fm-3m, lies 5 meV per atom below the crystal, which counts as a tie, and has nearly the same volume."]}, "run_times": {"relaxation_and_ground_state": ["The learned potential PET-OMat, first guess at the structure, which DFT may not use (4 atoms): 9 s on 4 vCPUs (AMD EPYC).", "r²SCAN single point, 5 runs (spin-polarised): from 11 s (4 atoms, 160 k-points) to 4.6 min (8 atoms, 256 k-points, light settings) on 4 vCPUs (AMD EPYC), summing to 6.2 min.", "r²SCAN relaxation (4 atoms, 648 k-points, spin-polarised, 5 steps): 15 s on 4 vCPUs (AMD EPYC).", "r²SCAN relaxation (4 atoms, 3,630 k-points, spin-polarised, 5 steps): 17 s on 16 vCPUs (AMD EPYC).", "r²SCAN single point, 11 runs (light settings): from 5 s (4 atoms, 512 k-points) to 26 s (8 atoms, 256 k-points, spin-polarised) on 4 vCPUs (AMD EPYC), summing to 2.1 min.", "r²SCAN single point with band energies (4 atoms, 3,630 k-points, bands at 354 k-points, spin-polarised): 11 s on 16 vCPUs (AMD EPYC).", "r²SCAN single point with density of states (4 atoms, 2,662 k-points, spin-polarised): 25 s on 4 vCPUs (AMD EPYC).", "r²SCAN+SOC single point with density of states (4 atoms, 2,662 k-points): 20 s on 16 vCPUs (AMD EPYC).", "Together these used 49 vCPU-minutes."]}}